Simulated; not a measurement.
{"formula": "GaRhMoO6", "space_group": "P4_2nm", "property": "refractive index and optical absorption", "method": {"name": "r²SCAN by independent particles, moved to HSE06's gap, without excitons, local fields, phonons or spin–orbit coupling", "program": "dft"}, "notes": ["The onsets share the error of HSE06's gap. In our tests on 13 compounds of Ru, Rh or Os without moments, to which it gave under 2.3 eV, HSE06's gap was always wider than the measured one, by 0.35 eV on average."], "caution": "Some of these results are doubtful; see the notes after them.", "values": {"refractive_index_at_long_wavelengths": 2.88, "electronic_permittivity": 8.3, "refractive_index_at_589_nm": 3.45, "refractive_index_at_589_nm_by_polarisation": {"across c": 3.45, "along c": 3.44}, "birefringence_at_long_wavelengths": 0.043, "birefringence_at_589_nm": 0.015, "abbe_number": null, "onset_of_direct_absorption_at_1_per_μm_eV": 1.6, "onset_above_band_gap_eV": 0.09, "onset_of_direct_absorption_at_10_per_μm_eV": 2.18, "direct_absorption_at_589_nm_per_μm": 6.1, "efficiency_of_an_ideal_solar_cell_0.5_μm_thick_by_direct_absorption_percent": 28.8}, "structure": {"cell": {"a": 4.612, "c": 8.906}, "sites": [["Ga", "2a", 0, 0, 0], ["Rh", "2a", 0, 0, 0.3326], ["Mo", "2a", 0, 0, 0.6619], ["O", "4c", 0.1915, 0.1915, 0.8259], ["O", "4c", 0.1996, 0.1996, 0.1626], ["O", "4c", 0.2024, 0.2024, 0.5092]], "relaxed_in": "r²SCAN", "starting_structure": "a calculated one from the Alexandria database"}, "ground_state": {"method": "r²SCAN", "program": "dft", "energy_above_hull_meV_per_atom": 43, "magnetic_order": "none"}, "notes_on_the_results": {"notes": ["The shift to HSE06's gap, of 1.10 eV, is probably set by d or f levels. It would then be false for the other transitions, and this spectrum far from the real one.", "Every transition is moved up by 1.10 eV, which makes the least direct gap 1.51 eV, as in HSE06. That is also its band gap.", "The transition across r²SCAN's least direct gap, at A, is forbidden or nearly so: its Kane energy 2|p|²/m is under 0.01 eV. The first transition at that point whose mean Kane energy is 1 eV or more lies 2.95 eV higher.", "Some polarisation reaches 1 per μm at 1.58 eV, and at 1.82 eV all of them do, a spread of 0.24 eV. By axis, it is first reached at 1.58 eV across c and 1.82 eV along c.", "Up to 9 eV, the mean ε₂, smoothed by 0.1 eV, has peaks of 9.3 at 3.3 eV, 9.2 at 4.9 eV and 6.5 at 7.5 eV.", "Light of 589 nm lies above the direct gap, so the index there is the real part of a complex one, which we haven't tested and which can change fast with the wavelength. The mean index rises by 0.0037 from 656 to 486 nm, for an Abbe number of 669.1, which doesn't count, since the crystal absorbs at or near those wavelengths.", "Sunlight (AM1.5G) offers 28.7 mA/cm² above the band gap of 1.51 eV, of which a film 500 nm thick on a mirror, with no reflection at its front, absorbs 25.9. With only the radiative loss of a perfect absorber with that gap, a film's efficiency would be 28.8%. That is as uncertain as the absorption near the edge.", "The shift exceeds the gap that it corrects, so the strength of the absorption near the edge is uncertain.", "The remaining notes are on the crystal's structure and ground state.", "In r²SCAN, a gap as narrow as this crystal's is often half the real one, or less."], "on_the_method": {"known_error": "In our test on pyrite, in which so large a shift was set by d levels, this method put the edge of absorption over 1 eV too high."}}, "run_times": {"this_property": ["HSE06 single point with band energies (18 atoms, 72 k-points, bands at 3 k-points): 43 s on 16 vCPUs (AMD EPYC).", "r²SCAN single point with independent-particle optics, 2 runs (18 atoms, 192 k-points): 34 s (1 k-point for the optics, 41 empty bands) and 9.9 min (66 empty bands, k·p interpolation between the k-points) on 4 vCPUs (AMD EPYC).", "Together these used 53 vCPU-minutes."]}}